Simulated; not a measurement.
{"formula": "SrZrO2S", "space_group": "P4mm", "property": "band gap", "method": {"name": "HSE06, without phonons or spin–orbit coupling, but for the values that name the coupling", "program": "dft", "known_error": "In our tests on crystals other than halides to which it gave 4 to 6 eV, HSE06 missed 14 measured band gaps by 0.4 eV on average, nearly always too narrow, and 28 edges of absorption by as much, either way."}, "notes": ["HSE06's band edges were sought on its k-mesh, at points where the ground state's bands lie at or near their edges, and where its own levels pointed to a narrower gap. So a place that symmetry doesn't fix is usually taken from those bands, and is only rough.", "Coordinates of k are in the reciprocal axes of the conventional cell."], "structure": {"cell": {"a": 3.989, "c": 5.814}, "sites": [["Sr", "1a", 0, 0, 0], ["Zr", "1b", 0.5, 0.5, 0.3731], ["O", "2c", 0.5, 0, 0.2762], ["S", "1b", 0.5, 0.5, 0.796]], "relaxed_in": "r²SCAN", "starting_structure": "a calculated one from the Alexandria database"}, "values": {"band_gap_eV": 4.17, "gap_type": "indirect", "valence_top_at": "Z", "conduction_bottom_at": "near k = (0.38, 0.38, 0)", "least_direct_gap_eV": 4.63, "least_direct_gap_at": "Z", "band_gap_with_spin_orbit_eV": 4.09}, "ground_state": {"method": "r²SCAN", "program": "dft", "energy_above_hull_meV_per_atom": 103, "band_gap_eV": 3.49, "magnetic_order": "none"}, "notes_on_the_results": {"notes": ["The gap with spin–orbit coupling is HSE06's, less the 0.08 eV that the coupling takes from the gap in r²SCAN on this structure."]}, "run_times": {"this_property": ["HSE06 single point with band energies (5 atoms, 64 k-points, bands at 2 k-points): 10 s on 16 vCPUs (AMD EPYC).", "r²SCAN+SOC single point with band energies (5 atoms, 96 k-points, with a search for the band edges over many further k-points): 10 s on 16 vCPUs (AMD EPYC).", "Together these used 5.3 vCPU-minutes.", "Of these, the runs added for a study of the band edges with spin–orbit coupling (methods run: r²SCAN+SOC) used 2.7 vCPU-minutes.", "A calculation may also rest on runs that weren't added for it."]}}